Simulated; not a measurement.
{"formula": "CeNpN2Te", "space_group": "I4mm", "property": "relaxed structure and formation energy", "method": {"name": "r²SCAN", "program": "dft", "known_error": "On compounds of Pa to Cm in our tests, with or without rVV10, it missed over 50 measured formation enthalpies by 0.07 to 0.08 eV per atom and 147 volumes by 2.2% on average."}, "notes": ["A learned potential took the relaxation's first steps, and DFT finished it. No distortion of lower symmetry was looked for, except any that an order of spins or orbitals brings, so the crystal may be unstable against one.", "The values with spin–orbit coupling rest on a further run, with no atom moved and the spins started along c. All the others leave it out. With Pa to Cm we haven't tested the coupling's effect on the formation energy against measurement, and it can differ much between functionals and between programs.", "The hull is built from a list of measured and predicted phases of these elements, in the same method. Most of those were relaxed by a learned potential and then loosely by DFT, which in a few left the potential's cell as it was.", "In our tests the cohesive energies of Th to Cm missed by up to 1 eV per atom.", "Our list of phases has no other structure of this formula, so none was compared.", "A partly filled 5f shell has several states in r²SCAN, and a calculation can end in one that is up to 0.1 eV per atom above the lowest, with another gap and another ranking of the magnetic orders.", "The moments on neptunium are the spins alone, without the orbital moment, which opposes the spin and is usually as large or larger. The real moments on neptunium, and their order, may be quite different, or they may vanish.", "Neptunium has no stable isotope, so this crystal is radioactive.", "With spin–orbit coupling a gap in r²SCAN is usually too narrow, so it needn't be nearer the real one than the gap without.", "r²SCAN can choose the wrong magnetic order, or give one to a crystal that really has none."], "caution": "Some of these results are doubtful; see the notes after them.", "structure": {"cell": {"a": 3.972, "c": 12.82}, "sites": [["Ce", "2a", 0, 0, 0], ["Np", "2a", 0, 0, 0.3276], ["N", "4b", 0, 0.5, 0.4089], ["Te", "2a", 0, 0, 0.6598]], "relaxed_in": "r²SCAN", "before_relaxation": {"source": "a calculated one from the Alexandria database", "space_group": "I4mm", "cell": {"a": 3.933, "c": 12.745}, "sites": [["Ce", "2a", 0, 0, 0], ["Np", "2a", 0, 0, 0.3234], ["N", "4b", 0, 0.5, 0.4038], ["Te", "2a", 0, 0, 0.6628]]}}, "values": {"formation_energy_eV_per_atom": -1.717, "energy_above_hull_meV_per_atom": 8, "cohesive_energy_eV_per_atom": 5.75, "band_gap_eV": 0.56, "gap_is_direct": true, "least_direct_gap_eV": 0.56, "density_g_per_cm3": 8.75, "volume_Å3_per_atom": 20.22, "magnetic_order": "antiferromagnetic", "kind_of_order_is_decided_in_this_method": false, "net_moment_μB_per_formula_unit": 0.0, "formation_energy_with_spin_orbit_eV_per_atom": -1.726, "band_gap_with_spin_orbit_eV": 0.43, "dimensions_of_bonding": 3, "is_polar": true, "nearest_neighbours_Å": {"Np–N": 2.24, "Ce–N": 2.3, "Ce–Te": 3.48}, "neighbours": {"Ce": "4 N at 2.30 Å and 4 Te at 3.48 Å [CeN₄Te₄ square antiprism]", "Np": "4 N at 2.24 Å and 4 Te at 3.54 Å [NpN₄Te₄ square antiprism]", "N": "2 Np at 2.24 Å and 2 Ce at 2.30 Å", "Te": "4 Ce at 3.48 Å and 4 Np at 3.54 Å"}, "shortest_distances_of_other_pairs_Å": {"Ce–Np": 3.57, "Ce–Ce": 3.97, "Np–Np": 3.97}, "lowest_mixture_of_other_formulas": [{"formula": "Ce2N2Te", "space_group": "I4/mmm", "share_of_atoms": 0.5, "formation_energy_eV_per_atom": -1.794, "structure_is_by_analogy": true}, {"formula": "Np2N2Te", "space_group": "I4/mmm", "share_of_atoms": 0.5, "formation_energy_eV_per_atom": -1.656, "structure_is_by_analogy": true}], "energy_above_that_mixture_meV_per_atom": 8}, "notes_on_the_results": {"notes": ["Through its 4 N and 4 Te, Ce shares faces with 4 Ce and 1 Np, edges with 8 Np, and corners with 4 Ce and 4 Np. Through its 4 N and 4 Te, Np shares faces with 1 Ce and 4 Np, edges with 8 Ce, and corners with 4 Ce and 4 Np.", "The formation energy is relative to fcc Ce, α-Np, N₂ molecules and trigonal Te.", "The magnetic order is undecided, since the states that were compared may fill their orbitals differently.", "A distortion to a lower symmetry strains the crystal by up to 1.9% and shifts atoms by up to 0.09 Å, which is averaged out in the structure that is given. Before that averaging, Np has 4 N at 2.21 to 2.29 Å.", "Its gap is called direct or indirect in the zone of the magnetic cell, which is twice as large as the crystal's primitive cell and folds its bands. r²SCAN puts the filled 5f levels of neptunium too high and the empty ones too low, so the real gap may be much wider than r²SCAN's.", "Spin–orbit coupling changes the gap by at most a third, and on average narrows the direct gaps by under a third of the least one, so the bands are taken not to be inverted by it."]}, "run_times": {"relaxation_and_ground_state": ["The learned potential PET-OMat, first guess at the structure, which DFT may not use (5 atoms): 9 s on 4 vCPUs (AMD EPYC).", "r²SCAN single point, 20 runs: from 21 s (5 atoms, 100 k-points, spin-polarised) to 4.8 min (10 atoms, 200 k-points, spin-polarised, light settings) on 4 vCPUs (Intel Xeon), summing to 40 min.", "r²SCAN single point, 3 runs (10 atoms, spin-polarised): from 56 s (288 k-points, light settings) to 7.0 min (192 k-points, light settings) on 16 vCPUs, summing to 11 min.", "r²SCAN relaxation (5 atoms, 400 k-points, spin-polarised, 7 steps): 6.2 min on 4 vCPUs (Intel Xeon).", "r²SCAN relaxation, 5 runs (spin-polarised): from 54 s (10 atoms, 196 k-points, 4 steps) to 66 min (10 atoms, 120 k-points, 18 steps) on 16 vCPUs (Intel Xeon), summing to 77 min.", "r²SCAN relaxation, with its SCF unconverged (10 atoms, 120 k-points, spin-polarised): 2.7 min on 16 vCPUs (AMD EPYC).", "r²SCAN single point with band energies, 3 runs (10 atoms, spin-polarised): from 3.0 min (72 k-points, bands at 14 k-points) to 11 min (240 k-points, bands at 328 k-points) on 16 vCPUs, summing to 18 min.", "r²SCAN+SOC single point with band energies, 2 runs (10 atoms, 72 k-points): 8.2 min (bands at 14 k-points) and 25 min (with a search for the band edges over many further k-points) on 16 vCPUs (Intel Xeon).", "Together these used 41 vCPU-hours."]}}